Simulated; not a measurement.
{"formula": "YCuPH", "space_group": "P4/nmm", "property": "Bader charges", "method": {"name": "r²SCAN, with Bader's analysis of the density", "program": "our DFT code", "known_error": "In our tests on over 100 crystals, our DFT code's and VASP's mean charges of an element differed by 0.01 e in the median, and by about 0.3 e at most, in perchlorates, where our DFT code's match a calculation with all the electrons."}, "notes": ["A Bader charge is not an oxidation state: in a salt it's usually smaller, and in an alloy it also counts how the atoms share the space.", "Our own script averages the atoms' charges, and gives any maximum of the density on a bond between two like atoms of a non-metal or metalloid to those atoms.", "Electrons between the atoms, as in an electride, count as an atom's unless the density has a maximum there."], "caution": "The crystal's structure or ground state is in some doubt; see the notes after the results.", "values": {"mean_charges_e": {"Y": 1.85, "Cu": 0.17, "P": -1.32, "H": -0.71}, "mean_basin_volumes_Å3": {"Y": 14.2, "Cu": 11.8, "P": 20.9, "H": 8.3}}, "structure": {"origin_choice": 2, "cell": {"a": 3.752, "c": 7.852}, "sites": [["Y", "2c", 0.25, 0.25, 0.3271], ["Cu", "2a", 0.75, 0.25, 0], ["P", "2c", 0.25, 0.25, 0.8111], ["H", "2b", 0.75, 0.25, 0.5]], "relaxed_in": "r²SCAN", "starting_structure": "a calculated one from the Alexandria database"}, "ground_state": {"method": "r²SCAN", "program": "our DFT code", "energy_above_hull_meV_per_atom": 0, "magnetic_order": "none"}, "notes_on_the_results": {"notes": ["The remaining notes are on the crystal's structure and ground state.", "The ground state's bands, in r²SCAN, touch or overlap only slightly, and that functional can close a real gap."]}, "run_times": {"this_property": ["Our DFT code, r²SCAN single point with Bader charges (8 atoms, 784 k-points): 27 s on 4 vCPUs (Intel Xeon)."]}}